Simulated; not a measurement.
{"formula": "Hf0.857Cr0.143Se2", "space_group": "P-3m1", "property": "random alloy", "of": {"alloy": "Hf1-xCrxSe2", "x": 0.143}, "method": {"name": "r²SCAN+rVV10 on a special quasirandom cell of 63 atoms, at 0 K and without the entropy of mixing", "program": "The DFT code, and icet 4.0 for the arrangement", "known_error": "We have no test on such alloys, and in our tests on eight alloys of two metals, the mixing energy missed the measured or fitted one by 17 meV per atom on average, and by 48 in Cu–Au."}, "notes": ["In our tests two codes' mixing energies differed by up to 1.3 meV per atom, which here would be 0.03 eV in the interaction parameter.", "In our tests on metals, r²SCAN made strong magnets' moments 14% too large on average, and gave moments to many that have no magnetic order, which can also shift a mixing energy.", "Without a U, r²SCAN's gap in a compound with moments on an open d shell can be several times too narrow, or missing.", "The cell holds only 3 Cr atoms, so it is a rough stand-in for a random alloy.", "The distances are means over each shared site's 6 nearest atoms.", "The formation energy is relative to hcp Hf, antiferromagnetic bcc Cr and trigonal Se."], "structure": {"cell": {"a": 3.717, "c": 6.129}, "sites": [[{"Hf": 0.857, "Cr": 0.143}, "1a", 0, 0, 0], ["Se", "2d", "1/3", "2/3", 0.2531]], "relaxed_in": "r²SCAN+rVV10", "starting_structure": "one between the relaxed HfSe2 and CrSe2, both begun in the structure of HfSe2, which is a calculated one from the Materials Project"}, "values": {"mixing_energy_meV_per_atom": 13.3, "interaction_parameter_eV_per_shared_site": 0.326, "formation_energy_eV_per_atom": -1.404, "net_spin_moment_μB_per_atom": 0.13, "mean_sizes_of_spin_moments_in_atomic_spheres_μB": {"Cr": 2.86}, "density_g_per_cm3": 7.21, "volume_Å3_per_atom": 24.44, "volume_above_vegards_law_percent": -0.1, "mean_nearest_neighbour_distances_Å": {"Hf–Se": 2.66, "Cr–Se": 2.57}}, "ground_state": {"method": "r²SCAN+rVV10", "program": "dft", "energy_above_hull_meV_per_atom": 21}, "notes_on_the_results": {"notes": ["The cell has no gap in r²SCAN+rVV10, so HSE06 wasn't run.", "By a learned potential, CrSe2 would distort in this structure and gain 10 meV per atom. Its energy and volume leave that out, while the alloy's cell was free to distort, so the mixing energy may be too low, and the departure from Vegard's law may be the distortion's.", "Among measured and predicted phases the hull is of HfSe2 (P-3m1), Cr2Se3 (R-3) and HfSe3 (P2_1/m), and lies 8 meV per atom below the end members in this structure, from which the mixing energy is taken.", "The mixing energy takes the end members on the cell's own k-points, and would be 13.1 meV per atom with them on their usual meshes. In our tests on small cells of metals, the k-points left errors of up to 4 meV per atom in the mixing energy.", "The cell's spins were started in the ferromagnetic order that was found for CrSe2. No other start was tried, so a lower state may exist, and a real alloy's spins may be disordered. The mixing energy is taken from each end member's own lowest state, which for HfSe2 has no moments.", "The structure is the supercell's average, in HfSe2's symmetry, and the atoms lie up to 0.15 Å from its sites. A learned potential took the relaxation's first steps, and DFT finished it."]}, "run_times": {"this_property": ["r²SCAN+rVV10 single point, 3 runs (3 atoms): from 4 s (196 k-points) to 5 s (600 k-points) on 4 vCPUs, summing to 14 s.", "r²SCAN+rVV10 relaxation, 2 runs (3 atoms): 11 s (288 k-points, 7 steps) and 17 s (600 k-points, 3 steps) on 4 vCPUs (Intel Xeon).", "r²SCAN+rVV10 single point with band energies, 3 runs (3 atoms, 320 k-points): from 6 s (bands at 30 k-points) to 12 s (bands at 207 k-points) on 4 vCPUs, summing to 26 s.", "r²SCAN+rVV10+SOC single point with band energies (3 atoms, 196 k-points, bands at 10 k-points): 5 s on 4 vCPUs (AMD EPYC).", "r²SCAN+rVV10+SOC single point with band energies (3 atoms, 196 k-points, with a search for the band edges over many further k-points): 3 s on 16 vCPUs (AMD EPYC).", "The learned potential PET-OMat, first guess at the structure, which DFT may not use (3 atoms): 9 s on 4 vCPUs (AMD EPYC).", "r²SCAN+rVV10 single point, 8 runs: from 3 s (3 atoms, 196 k-points, spin-polarised) to 1.8 min (3 atoms, 1,680 k-points, spin-polarised) on 4 vCPUs (AMD EPYC), summing to 2.9 min.", "r²SCAN+rVV10 single point, 6 runs (spin-polarised, light settings): from 6 s to 30 s (both of those: 6 atoms, 300 k-points) on 16 vCPUs (Intel Xeon), summing to 1.7 min.", "r²SCAN+rVV10 single point (63 atoms, 80 k-points, spin-polarised): 12 min on 32 vCPUs (Intel Xeon).", "r²SCAN+rVV10 relaxation, 7 runs (spin-polarised): from 4 s (3 atoms, 847 k-points, 7 steps) to 18 min (63 atoms, 36 k-points, 7 steps) on 16 vCPUs, summing to 19 min.", "r²SCAN+rVV10 single point with band energies (3 atoms, 3,600 k-points, bands at 348 k-points, spin-polarised): 18 s on 16 vCPUs (Intel Xeon).", "The learned potential PET-OMat, relaxations of the shaken end members, with the choice of their supercell (63 atoms): 63 s on 4 vCPUs (Intel Xeon).", "icet and the learned potential PET-OMat, search for a special quasirandom structure, and its relaxation to start DFT from (63 atoms): 2.2 min on 4 vCPUs (AMD EPYC).", "Together these used 13 vCPU-hours.", "Of these, the runs added for a random alloy's supercell (methods run: r²SCAN+rVV10, a learned potential) used 13 vCPU-hours.", "A calculation may also rest on runs that weren't added for it.", "Its runs, timed or not, include those on its pure end members."]}}